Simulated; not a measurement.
{"formula": "Li3CuFe2O6", "space_group": "C2/m", "property": "relaxed structure and formation energy", "method": {"name": "r²SCAN+U (U = 2.5 eV on Fe)", "program": "dft", "known_error": "On oxides and halides with a U in our tests, it missed measured formation enthalpies by 0.03 eV per atom and volumes by 1% on average. Its competing phases and elements may have used any of our builds. Put on one zero, their energies agreed within 0.13 meV per atom in nine of ten, but about one magnetic run in fifty ended in another state."}, "notes": ["A learned potential took the relaxation's first steps, and DFT finished it. No distortion of lower symmetry was looked for, except any that an order of spins or orbitals brings, so the crystal may be unstable against one.", "The hull is built from a list of measured and predicted phases of these elements, in the same method. Most of those were relaxed by a learned potential and then loosely by DFT, which in a few left the potential's cell as it was.", "The energies of the metals with a U, and of O₂, F₂ and Cl₂, each have a shift that is fitted to measured formation enthalpies.", "A label such as Li1 counts that element's sites, in the structure's order.", "The formation energy is relative to bcc Li, fcc Cu, Fe's fitted energy and O₂'s fitted energy.", "Our list of phases has no other structure of this formula, so none was compared.", "The relaxed crystal is itself among the listed phases, one from the Materials Project.", "r²SCAN binds monovalent Cu in oxides too weakly against divalent Cu and the metal, by about 0.1 eV for each Cu atom in our test against measurement. So it makes Cu₂O unstable against CuO and Cu, though the real one is stable.", "Its gap is called direct or indirect in the zone of the magnetic cell, which is twice as large as the crystal's primitive cell and folds its bands.", "r²SCAN+U can choose the wrong magnetic order, or give one to a crystal that really has none."], "caution": "Some of these results are doubtful; see the notes after them.", "values": {"formation_energy_eV_per_atom": -1.722, "energy_above_hull_meV_per_atom": 28, "band_gap_eV": 0.85, "gap_is_direct": false, "least_direct_gap_eV": 1.11, "density_g_per_cm3": 4.51, "volume_Å3_per_atom": 8.96, "magnetic_order": "antiferromagnetic", "kind_of_order_is_decided_in_this_method": true, "net_moment_μB_per_formula_unit": 0.0, "dimensions_of_bonding": 3, "is_polar": false, "nearest_neighbours_Å": {"Cu–O": 2.01, "Fe–O": 2.02, "Li–O": 2.07}, "neighbours": {"Li1 and Li2": "6 O at 2.07 to 2.21 Å [LiO₆ octahedron, angles 86 to 95°]", "Cu": "6 O at 2.01 Å [CuO₆ octahedron, angles 86 to 94°]", "Fe": "6 O (2 at 2.02, 1 at 2.03 and 3 at 2.04 Å) [FeO₆ octahedron, angles 87 to 93°]", "O1": "1 Cu at 2.01 Å, 2 Fe at 2.02 Å and 3 Li (2 at 2.11 and 1 at 2.21 Å)", "O2": "3 Fe at 2.04 Å and 3 Li (1 at 2.12 and 2 at 2.14 Å)", "O3": "2 Cu at 2.01 Å, 1 Fe at 2.03 Å and 3 Li (1 at 2.07 and 2 at 2.15 Å)"}, "shortest_distances_of_other_pairs_Å": {"Li–Li": 2.89, "Li–Cu": 2.9, "Li–Fe": 2.91, "Cu–Fe": 2.91, "Cu–Cu": 2.94, "Fe–Fe": 2.94}, "lowest_mixture_of_other_formulas": [{"formula": "LiFeO2", "space_group": "I4_1/amd", "share_of_atoms": 0.667, "formation_energy_eV_per_atom": -1.949, "structure_is_from": "the Materials Project"}, {"formula": "LiCuO2", "space_group": "P2_1/c", "share_of_atoms": 0.333, "formation_energy_eV_per_atom": -1.354, "structure_is_from": "OQMD"}], "energy_above_that_mixture_meV_per_atom": 28}, "structure": {"cell": {"a": 12.826, "b": 2.935, "c": 5.878, "beta": 103.72}, "sites": [["Li", "2a", 0, 0, 0], ["Li", "4i", 0.338, 0, 0.6672], ["Cu", "2c", 0, 0, 0.5], ["Fe", "4i", 0.3337, 0, 0.1707], ["O", "4i", 0.1611, 0, 0.5898], ["O", "4i", 0.1698, 0, 0.0719], ["O", "4i", 0.4964, 0, 0.2651]], "relaxed_in": "r²SCAN+U (U = 2.5 eV on Fe)", "before_relaxation": {"source": "a calculated one from the Materials Project", "space_group": "C2/m", "cell": {"a": 13.041, "b": 2.979, "c": 5.967, "beta": 103.87}, "sites": [["Li", "2a", 0, 0, 0], ["Li", "4i", 0.3365, 0, 0.6668], ["Cu", "2c", 0, 0, 0.5], ["Fe", "4i", 0.3349, 0, 0.1688], ["O", "4i", 0.1612, 0, 0.594], ["O", "4i", 0.1703, 0, 0.0721], ["O", "4i", 0.4969, 0, 0.263]]}}, "notes_on_the_results": {"notes": ["Through its 6 O, Li1 shares edges with 6 Li, 2 Cu and 4 Fe, and corners with 4 Cu and 2 Fe. Through its 6 O, Li2 shares edges with 6 Li, 2 Cu and 4 Fe, and corners with 1 Cu and 5 Fe. Through its 6 O, Cu shares edges with 6 Li, 2 Cu and 4 Fe, and corners with 6 Li. Through its 6 O, Fe shares edges with 6 Li, 2 Cu and 4 Fe, and corners with 6 Li.", "Occupations of the d shells' natural orbitals, out of 1 for each spin, with U = 2.5 eV on Fe: Fe, majority 1.00 × 3, 0.99 × 2 and minority 0.28 × 2, 0.09 × 2, 0.08.", "The crystal has moments on Cu, which has no U, and in our tests on such compounds the gap in r²SCAN+U was typically a third of HSE06's."]}, "run_times": {"relaxation_and_ground_state": ["r²SCAN+U single point, 8 runs (12 atoms): from 13 s (120 k-points, light settings) to 21 s (120 k-points, spin-polarised, light settings) on 4 vCPUs (Intel Xeon), summing to 2.3 min.", "r²SCAN+U single point, 19 runs (spin-polarised): from 5 s (24 atoms, 60 k-points, light settings) to 26 s (24 atoms, 240 k-points) on 16 vCPUs, summing to 3.6 min.", "r²SCAN+U relaxation, 4 runs (spin-polarised): from 12 s (12 atoms, 200 k-points, 5 steps) to 19 s (12 atoms, 200 k-points, 2 steps) on 16 vCPUs (Intel Xeon), summing to 65 s.", "r²SCAN+U search for the lowest filling of the orbitals (12 atoms, 30 k-points, spin-polarised, light settings): 3.0 min on 4 vCPUs (Intel Xeon).", "r²SCAN+U single point with band energies, 2 runs (24 atoms, 240 k-points, spin-polarised): 31 s (bands at 57 k-points) and 45 s (bands at 169 k-points) on 16 vCPUs (Intel Xeon).", "Together these used 1.9 vCPU-hours."]}}